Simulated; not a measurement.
{"material": "amorphous SiO₂/largely crystalline HfO₂ with an oxide layer of 75% Ho and 25% Nb", "family": "dipole layers between amorphous silica and largely crystalline hafnia", "design": {"dopant": "Nb", "codopant": "Ho", "share": 75}, "added_cations_1e14_per_cm2": {"Ho": 5.44, "Nb": 1.81}, "method": "Learned potentials made this structure. NEP89 quenched the two films, and PET-MAD relaxed them, and then, with every mass set to 25 u, melted the middle of the stack at 5000 K, held it at 3200 K for 4.5 ps, cooled it to 1400 K in 9 ps and then to 100 K, and relaxed it. r²SCAN in our DFT code at 500 eV (PAW, Γ point, dipole correction) then relaxed it for up to 12 steps, towards 0.12 eV/Å. Atoms tagged 0 stayed where the potentials put them, and those tagged 2 moved as one body. The undoped stacks' and crystalline oxides' values were calculated beforehand in our DFT code, with the same PAW files. A threshold shift is the vacuum step of a blank, which is the same stack with a layer of HfO₂, less this stack's. The learned potential is poor for open 4f shells, so it melted Y in place of Ho, and only the DFT relaxation tells the two apart. There Ho is trivalent, with its 4f electrons held in the core, so their levels are left out of the gap.", "check_against_measurements": "This method missed its check: for six elements, differences between mean shifts were 0.32 V off, where 0.25 was allowed and predicting no change gives 0.44. That supports a large change's direction, and not its size. The other quantities are unchecked. No measured shift was compared for Ho. No measured shift was compared for Nb.", "limits": "There is no silicon channel, gate metal or fixed charge, and the layer was put at the interface by hand. The potentials have no explicit long-range electrostatics. PET-MAD's energies favour large dipoles more than r²SCAN's do, so it probably exaggerates differences between layers. The slab's free faces can set its gap. The melt's height is fixed by an assumed volume for each oxide, which the added thickness mostly repeats.", "note": "This is one small glass. Its step scatters from glass to glass by 0.6 to 1.2 V, depending on the layer, so only the mean of many is a prediction. A state's shares are as our DFT code divides it among the atoms, and another division would give other shares.", "caution": "Some of these results are doubtful; see the notes after them.", "zero_of_the_shifts": "The blank only adds HfO₂ to HfO₂, which should shift nothing, yet its vacuum step lies 0.26 ± 0.05 V from that of the stack with no layer, for an unknown cause. So the zero of these shifts is unsure by about that much, and those from the blank were mostly more negative than the measured ones.", "threshold_shift_of_all_cells_V": {"mean": -0.393, "standard_error": 0.077, "cells": 127, "mean_from_the_stack_with_no_layer": -0.137}, "r2SCAN": {"vacuum_step_hafnia_less_silica_eV": -1.257, "slab_gap_eV": 3.579, "highest_filled_state_shares": {"O": 0.93, "Si": 0.01, "Hf": 0.04, "Ho": 0.01, "Nb": 0.0}, "lowest_empty_state_shares": {"O": 0.35, "Si": 0.03, "Hf": 0.01, "Ho": 0.0, "Nb": 0.61}, "threshold_shift_V": -0.649, "largest_force_left_eV_per_angstrom": 0.117, "dopants": {"Ho": {"effective_coordination_number": 5.27, "oxygen_bond_angstrom": 2.254, "share_of_its_oxygens_on_Si": 0.6, "share_of_its_oxygens_on_Hf": 0.68}, "Nb": {"effective_coordination_number": 4.5, "oxygen_bond_angstrom": 1.896, "share_of_its_oxygens_on_Si": 0.3, "share_of_its_oxygens_on_Hf": 0.7}}, "Si_O_Si_bridges": 38, "oxygens_on_one_Si": 20, "O_O_bonds": 0}, "structure_from_the_learned_potentials": {"cell_angstrom": [10.5, 10.5, 30.0], "elements": "O O O O O Si O Si O O O O Si O Si O Si O Si O O O O Si O Si Si Si O Si O O O Si O Si Si O Si Si O O Si O O Si O Si O O O O O O O Si Si O O O O Si O O O O O O Si O O Si O Hf O O O O Hf Hf O O Hf O O Hf O O Hf O Hf O O O O O Hf O Hf O O O O O O O Hf O O O Hf Hf Hf O O Hf O Hf Hf O O O Hf Hf Hf O O O O O O Hf Hf Hf O O Hf O O O O O O Hf Ho O O O O Ho Nb O O O O O O O Ho Ho O O O Ho Ho Nb", "tags": "0001011101010110011000000001011011100000001011011100110001011111101111011222212112112211212122221211222212212112211212122211112221121112111112121111111111111111111111", "positions_angstrom": [[1.98, 3.914, 8.245], [7.871, 2.614, 8.363], [5.545, 5.747, 6.867], [4.786, 7.673, 10.41], [4.013, 0.08, 6.287], [2.818, 1.71, 11.829], [2.174, 7.288, 10.859], [1.445, 5.946, 14.244], [9.98, 6.447, 5.486], [2.839, 6.494, 14.872], [4.756, 4.007, 8.635], [5.736, 3.833, 11.195], [0.583, 4.335, 8.975], [6.708, 9.28, 10.728], [3.444, 8.216, 11.166], [0.914, 9.46, 9.225], [7.845, 2.907, 6.748], [0.16, 7.036, 14.348], [2.066, 10.46, 9.791], [8.814, 4.104, 6.227], [8.344, 1.584, 5.913], [6.611, 7.559, 8.544], [1.002, 4.284, 5.832], [5.262, 9.753, 6.903], [1.362, 9.98, 6.711], [8.335, 0.04, 6.435], [10.143, 5.045, 6.326], [10.115, 0.59, 16.213], [5.351, 8.254, 6.28], [9.437, 7.545, 13.151], [9.675, 8.984, 12.481], [2.798, 0.661, 8.539], [0.03, 2.724, 18.876], [6.154, 4.118, 12.746], [3.666, 2.469, 10.674], [9.176, 7.733, 6.124], [5.084, 4.227, 7.065], [10.095, 8.07, 7.421], [2.203, 3.553, 6.657], [0.196, 9.522, 7.776], [6.27, 3.27, 6.497], [4.989, 9.603, 8.49], [4.427, 3.841, 10.227], [9.394, 0.018, 7.69], [8.5, 1.65, 10.808], [2.077, 5.707, 11.165], [2.123, 1.965, 6.352], [7.708, 6.053, 17.258], [7.754, 4.403, 12.803], [7.123, 6.382, 11.212], [6.756, 10.362, 6.774], [8.835, 9.25, 5.506], [3.861, 8.274, 12.714], [5.343, 5.429, 13.339], [10.26, 2.956, 9.148], [2.582, 0.539, 6.94], [6.294, 7.138, 6.997], [3.211, 9.653, 10.56], [7.734, 7.048, 6.316], [9.535, 6.244, 12.157], [8.586, 4.34, 10.345], [8.286, 5.357, 11.56], [5.369, 7.699, 15.049], [1.014, 4.511, 14.935], [1.624, 0.962, 10.986], [10.331, 5.324, 7.928], [3.483, 5.059, 10.73], [0.869, 5.06, 10.36], [8.744, 2.82, 9.736], [8.45, 4.699, 20.555], [3.7, 4.014, 6.249], [5.837, 8.605, 9.525], [7.251, 2.165, 18.716], [1.756, 7.348, 22.987], [5.254, 0.666, 24.514], [0.006, 0.979, 22.688], [5.253, 3.473, 24.452], [5.798, 1.896, 16.329], [8.757, 2.098, 22.982], [4.862, 5.846, 15.33], [3.019, 10.322, 19.168], [1.754, 0.666, 24.51], [3.696, 3.421, 20.315], [8.587, 9.852, 19.435], [5.258, 8.726, 24.461], [5.257, 7.35, 22.991], [6.683, 10.496, 13.882], [1.529, 8.989, 15.847], [3.507, 10.014, 24.086], [1.726, 7.9, 20.75], [0.008, 10.016, 24.084], [6.767, 6.791, 18.44], [3.506, 0.98, 22.694], [8.757, 5.913, 24.512], [5.252, 5.912, 24.514], [7.01, 8.758, 22.509], [0.098, 7.942, 16.546], [0.006, 6.232, 22.692], [9.113, 1.221, 18.958], [5.25, 7.438, 20.661], [1.755, 5.912, 24.508], [3.506, 6.233, 22.692], [1.752, 3.473, 24.447], [7.006, 6.234, 22.699], [5.87, 2.93, 13.776], [3.5, 3.502, 22.497], [0.004, 4.762, 24.077], [3.45, 2.345, 18.664], [0.006, 8.753, 22.506], [9.434, 9.657, 15.856], [1.696, 1.317, 19.066], [3.502, 4.762, 24.078], [5.255, 2.098, 22.985], [8.787, 2.141, 20.82], [1.214, 6.313, 17.188], [7.007, 10.016, 24.09], [5.266, 2.268, 20.921], [1.755, 2.098, 22.978], [6.979, 8.618, 19.657], [1.759, 8.724, 24.456], [8.755, 3.474, 24.451], [0.001, 3.504, 22.494], [10.196, 3.898, 20.467], [5.127, 1.214, 14.532], [10.267, 8.875, 20.391], [8.657, 7.748, 20.808], [7.004, 3.507, 22.499], [7.006, 0.983, 22.701], [8.758, 8.725, 24.464], [8.564, 7.279, 16.626], [0.306, 0.29, 20.136], [7.004, 4.763, 24.083], [7.028, 3.349, 20.39], [3.715, 8.907, 20.377], [6.574, 9.403, 17.742], [8.761, 0.667, 24.512], [4.821, 6.159, 18.942], [1.843, 2.53, 20.8], [5.491, 4.487, 19.768], [4.452, 10.285, 15.838], [5.465, 9.906, 20.024], [3.515, 8.756, 22.504], [3.038, 5.276, 19.665], [8.757, 7.352, 22.992], [5.052, 0.566, 17.99], [4.332, 5.517, 17.165], [0.373, 1.393, 15.002], [1.886, 2.769, 12.714], [1.774, 5.557, 12.729], [8.085, 10.416, 11.977], [1.623, 2.76, 14.546], [7.95, 7.68, 13.836], [8.46, 4.751, 17.774], [0.491, 5.599, 19.902], [0.333, 8.174, 18.568], [3.685, 0.931, 12.964], [6.75, 5.366, 16.06], [0.518, 0.54, 17.548], [3.317, 8.786, 14.817], [7.198, 9.006, 15.672], [3.22, 2.506, 15.235], [3.419, 7.68, 18.752], [8.883, 1.514, 16.764], [7.458, 3.165, 16.647], [6.053, 7.507, 12.58], [1.675, 6.625, 18.955]]}, "structure_after_r2SCAN": {"cell_angstrom": [10.5, 10.5, 30.0], "elements": "O O O O O Si O Si O O O O Si O Si O Si O Si O O O O Si O Si Si Si O Si O O O Si O Si Si O Si Si O O Si O O Si O Si O O O O O O O Si Si O O O O Si O O O O O O Si O O Si O Hf O O O O Hf Hf O O Hf O O Hf O O Hf O Hf O O O O O Hf O Hf O O O O O O O Hf O O O Hf Hf Hf O O Hf O Hf Hf O O O Hf Hf Hf O O O O O O Hf Hf Hf O O Hf O O O O O O Hf Ho O O O O Ho Nb O O O O O O O Ho Ho O O O Ho Ho Nb", "tags": "0001011101010110011000000001011011100000001011011100110001011111101111011222212112112211212122221211222212212112211212122211112221121112111112121111111111111111111111", "positions_angstrom": [[1.98, 3.914, 8.245], [7.871, 2.614, 8.363], [5.545, 5.747, 6.867], [4.744, 7.68, 10.304], [4.013, 0.08, 6.287], [2.726, 1.786, 11.743], [2.151, 7.277, 10.604], [1.309, 6.251, 14.125], [9.98, 6.447, 5.486], [2.664, 6.903, 14.719], [4.756, 4.007, 8.635], [5.73, 3.841, 11.195], [0.583, 4.335, 8.975], [6.65, 9.303, 10.727], [3.382, 8.209, 11.02], [0.914, 9.46, 9.225], [7.845, 2.907, 6.748], [0.004, 7.309, 14.103], [2.032, 10.486, 9.774], [8.814, 4.104, 6.227], [8.344, 1.584, 5.913], [6.611, 7.559, 8.544], [1.002, 4.284, 5.832], [5.262, 9.753, 6.903], [1.362, 9.98, 6.711], [8.335, 0.04, 6.435], [10.143, 5.045, 6.326], [9.782, 0.97, 15.794], [5.351, 8.254, 6.28], [9.373, 7.809, 12.865], [9.728, 9.217, 12.202], [2.798, 0.661, 8.539], [-0.275, 3.068, 18.43], [6.162, 4.304, 12.695], [3.706, 2.433, 10.631], [9.176, 7.733, 6.124], [5.084, 4.227, 7.065], [10.095, 8.07, 7.421], [2.203, 3.553, 6.657], [0.196, 9.522, 7.776], [6.27, 3.27, 6.497], [4.989, 9.603, 8.49], [4.426, 3.837, 10.22], [9.394, 0.018, 7.69], [8.447, 1.741, 10.824], [2.062, 5.741, 11.092], [2.123, 1.965, 6.352], [7.487, 6.393, 16.925], [7.757, 4.624, 12.733], [7.004, 6.431, 11.065], [6.756, 10.362, 6.774], [8.835, 9.25, 5.506], [3.771, 8.236, 12.564], [5.251, 5.596, 13.161], [10.26, 2.956, 9.148], [2.582, 0.539, 6.94], [6.294, 7.138, 6.997], [3.178, 9.701, 10.553], [7.734, 7.048, 6.316], [9.46, 6.481, 11.914], [8.567, 4.412, 10.273], [8.24, 5.504, 11.412], [5.228, 8.034, 14.774], [0.878, 4.818, 14.801], [1.55, 1.021, 10.915], [10.331, 5.324, 7.928], [3.458, 5.03, 10.736], [0.842, 5.021, 10.378], [8.735, 2.869, 9.726], [8.173, 5.06, 20.168], [3.7, 4.014, 6.249], [5.833, 8.613, 9.496], [6.957, 2.52, 18.309], [1.452, 7.702, 22.542], [4.949, 1.019, 24.069], [-0.299, 1.333, 22.243], [4.948, 3.826, 24.007], [5.443, 2.268, 16.176], [8.452, 2.452, 22.537], [4.649, 6.204, 15.038], [2.761, 10.697, 18.758], [1.449, 1.02, 24.064], [3.397, 3.785, 19.887], [8.292, 10.26, 19.192], [4.953, 9.08, 24.016], [4.952, 7.703, 22.546], [6.53, 10.802, 13.754], [1.331, 9.4, 15.42], [3.202, 10.368, 23.641], [1.449, 8.236, 20.327], [-0.297, 10.37, 23.639], [6.502, 7.148, 18.06], [3.201, 1.334, 22.249], [8.452, 6.267, 24.067], [4.947, 6.266, 24.069], [6.705, 9.111, 22.064], [-0.116, 8.391, 16.162], [-0.299, 6.586, 22.247], [8.793, 1.583, 18.542], [4.949, 7.788, 20.272], [1.45, 6.266, 24.062], [3.201, 6.586, 22.247], [1.448, 3.827, 24.002], [6.701, 6.587, 22.254], [5.954, 3.214, 13.859], [3.195, 3.856, 22.052], [-0.301, 5.116, 23.632], [3.145, 2.717, 18.248], [-0.299, 9.107, 22.061], [9.159, 10.019, 15.416], [1.398, 1.681, 18.63], [3.197, 5.116, 23.633], [4.95, 2.452, 22.54], [8.501, 2.505, 20.388], [0.944, 6.716, 16.783], [6.702, 10.369, 23.645], [4.966, 2.603, 20.454], [1.45, 2.451, 22.533], [6.707, 8.97, 19.376], [1.454, 9.078, 24.011], [8.45, 3.828, 24.006], [-0.304, 3.857, 22.048], [9.904, 4.252, 20.024], [4.958, 1.479, 14.416], [9.982, 9.254, 19.977], [8.385, 8.07, 20.383], [6.699, 3.86, 22.054], [6.701, 1.337, 22.256], [8.453, 9.079, 24.019], [8.369, 7.628, 16.332], [0.066, 0.641, 19.716], [6.699, 5.117, 23.638], [6.741, 3.729, 19.954], [3.411, 9.258, 19.952], [6.382, 9.805, 17.496], [8.456, 1.02, 24.066], [4.564, 6.52, 18.559], [1.534, 2.894, 20.36], [5.187, 4.897, 19.488], [4.368, 10.517, 15.648], [5.17, 10.253, 19.731], [3.21, 9.11, 22.059], [2.75, 5.645, 19.235], [8.452, 7.706, 22.547], [4.818, 0.952, 17.803], [4.18, 5.692, 16.834], [0.064, 1.77, 14.601], [1.856, 2.984, 12.48], [1.745, 5.771, 12.656], [8.004, 10.521, 11.966], [1.411, 3.075, 14.279], [7.869, 8.079, 13.481], [8.133, 5.031, 17.441], [0.194, 5.954, 19.458], [0.091, 8.586, 18.166], [3.488, 0.967, 12.932], [6.569, 5.768, 15.676], [0.17, 0.88, 17.135], [3.161, 9.191, 14.473], [6.934, 9.328, 15.467], [2.952, 2.677, 15.018], [3.165, 8.034, 18.313], [8.526, 1.862, 16.323], [7.119, 3.529, 16.177], [5.985, 7.656, 12.401], [1.402, 6.988, 18.555]]}, "notes_on_the_results": {"known_limit": "Where our DFT code holds a lanthanide's 4f shell in the core, it uses pslibrary's PAW files with an added f projector. That projector was set by agreement with VASP, so a repeat in VASP isn't wholly independent. "}, "run_times": ["melt and quench of 2 cells with the learned potential PET-MAD, 64 runs (166 atoms): 2,017 to 4,886 s each on 4 vCPUs (AMD EPYC, Intel Xeon).", "r²SCAN relaxation in our DFT code, 128 runs (166 atoms): 128 to 1,450 s each on 16 vCPUs (AMD EPYC, Intel Xeon).", "HSE06 single point in our DFT code, 4 runs (166 atoms): 413 to 630 s each on 16 vCPUs (AMD EPYC)."]}